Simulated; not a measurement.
{"formula": "RuIr", "space_group": "Pmma", "property": "Bader charges", "method": {"name": "r²SCAN, with Bader's analysis of the density", "program": "our DFT code", "known_error": "In our tests on over 100 crystals, our DFT code's and VASP's mean charges of an element differed by 0.01 e in the median, and by about 0.3 e at most, in perchlorates, where our DFT code's match a calculation with all the electrons."}, "notes": ["A Bader charge is not an oxidation state: in a salt it's usually smaller, and in an alloy it also counts how the atoms share the space.", "Our own script averages the atoms' charges, and gives any maximum of the density on a bond between two like atoms of a non-metal or metalloid to those atoms.", "Electrons between the atoms, as in an electride, count as an atom's unless the density has a maximum there.", "The values leave out spin–orbit coupling."], "structure": {"cell": {"a": 4.317, "b": 2.718, "c": 4.718}, "sites": [["Ru", "2e", 0.25, 0, 0.1654], ["Ir", "2f", 0.25, 0.5, 0.6676]], "relaxed_in": "r²SCAN", "starting_structure": "a calculated one from the Alexandria database"}, "values": {"mean_charges_e": {"Ru": 0.26, "Ir": -0.26}, "mean_basin_volumes_Å3": {"Ru": 12.8, "Ir": 14.9}}, "ground_state": {"method": "r²SCAN", "program": "our DFT code", "energy_above_hull_meV_per_atom": 0, "magnetic_order": "none"}, "run_times": {"this_property": ["Our DFT code, r²SCAN single point with Bader charges (4 atoms, 3,740 k-points): 20 s on 4 vCPUs (AMD EPYC)."]}}